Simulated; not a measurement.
{"formula": "TiW2Mn", "space_group": "F-43m", "property": "orbital make-up of the electronic states", "method": {"name": "r²SCAN, with Löwdin's projections of the states", "program": "our DFT code", "known_error": "In our tests on 61 crystals, our DFT code and VASP agreed within 0.05 eV on a centre and 1 point on a share nine times in ten, but another choice of orbitals often changes a share by 10 to 60% of itself, and typically moves a centre by 0.1 eV, or by 0.3 for an early metal's d and 0.7 for a metal's p."}, "notes": ["Our DFT code projects the states on free atoms' orbitals, made orthogonal by Löwdin's method, and our own script averages over energy, so counts and shares are approximate.", "A shell's centre is the mean energy of the middle 80% of its filled states, over all its element's atoms, and its marks are the means around their 10% and 90% points. Its count includes its share of the bonds, so a formally empty shell has one too.", "Energies are from the Fermi level, and states are counted down to −12 eV, or −17 for Ti 3d and W 5d. A shell may have gaps between its marks, so its centre is a mean and needn't be a level. Weight in a distant band can pull a mark far out, and the centre too.", "Densities of states are of both spins, and are converged to about 5%, except beside narrow peaks and in dips. Those at the Fermi level are averaged over about 0.1 eV, so beside a steep edge they take in its tail.", "The rest of the states lies in shells that aren't named, such as most elements' outer s, or in no orbital, as between the atoms. Most metals' empty p shells aren't projected on, so their neighbours' counts and shares take in part of that weight.", "These states are calculated without spin–orbit coupling, which would split W 5d.", "The remaining notes are on the crystal's structure and ground state.", "r²SCAN can give a metal moments that are too large, or that the real one lacks, and can choose the wrong order."], "values": {"filled_shells": {"Ti 3d": {"electrons_per_atom": 2.9, "centre_eV": -1.97, "lower_mark_eV": -4.3, "upper_mark_eV": -0.4}, "W 5d": {"electrons_per_atom": 5.1, "centre_eV": -2.51, "lower_mark_eV": -4.3, "upper_mark_eV": -0.8}, "Mn 3d": {"electrons_per_atom": 5.7, "centre_eV": -2.29, "lower_mark_eV": -4.0, "upper_mark_eV": -0.6}}, "states_at_the_fermi_level_per_eV_per_atom": 0.55, "mean_states_per_eV_per_atom_in_ranges_from_the_fermi_level": {"−1.5 to 0 eV": 1.04, "−0.3 to 0 eV": 0.63, "0 to 0.3 eV": 0.6, "0 to 1.5 eV": 0.76}, "shares_at_the_fermi_level_percent": {"W 5d": 31, "Mn 3d": 29, "Ti 3d": 23, "the rest": 17}, "states_at_the_fermi_level_per_eV_per_atom_of_its_element": {"Ti 3d": 0.5, "W 5d": 0.34, "Mn 3d": 0.64}}, "structure": {"cell": {"a": 6.208}, "sites": [["Ti", "4a", 0, 0, 0], ["W", "4b", 0.5, 0.5, 0.5], ["W", "4c", 0.25, 0.25, 0.25], ["Mn", "4d", 0.75, 0.75, 0.75]], "relaxed_in": "r²SCAN", "starting_structure": "a calculated one from the Open Quantum Materials Database"}, "ground_state": {"method": "r²SCAN", "program": "our DFT code", "energy_above_hull_meV_per_atom": 101, "magnetic_order": "antiferromagnetic"}, "notes_on_the_results": {"notes": ["Within 1.5 eV of the Fermi level the density of states, per eV and atom and averaged over about 0.1 eV, is highest (1.29) at the lower end of that range. Within 1.5 eV of the Fermi level it is lowest (0.51) at +0.95 eV."]}, "run_times": {"this_property": ["Our DFT code, r²SCAN single point with density of states (8 atoms, 384 k-points, 2,475-point k-mesh for the density of states, spin-polarised): 24 s on 16 vCPUs (AMD EPYC)."]}}